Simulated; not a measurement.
{"formula": "AgBiS2", "space_group": "R-3m", "property": "dielectric response", "method": {"name": "r²SCAN perturbation theory, at 0 K", "program": "dft", "known_error": "In our tests of r²SCAN on salts of Pb or Bi, without spin–orbit coupling, the static permittivity was typically 17% from the measured one and up to 68% (12 crystals), and the electronic permittivity was typically 26% too low where it was over 10 (6 crystals)."}, "notes": ["The indices and the reflectance, at normal incidence, hold well below the gap and above the vibrations, and the polarisability is by Clausius and Mossotti's relation. A single permittivity is a mean over directions, and the single index and the reflectance follow from the mean electronic permittivity. The principal indices are listed lowest first, and the birefringence is their spread.", "Tensors have x along a and y in the plane of a and b, and a Born tensor is that of the atom at its site's listed position, with a row for each direction of the field.", "The listed frequencies are harmonic, at Γ and transverse, with each degenerate set given once. Stability away from Γ wasn't calculated.", "The remaining notes are on the crystal's structure and ground state.", "A measured crystal that otherwise matches it is reported with a distortion to a lower symmetry, which the calculated one lacks.", "A real form can lie above another if it is made at high pressure or temperature. DFT can also misrank two forms, as r²SCAN puts rutile above anatase, and hcp Co above bcc.", "r²SCAN puts Cu's and Ag's filled d levels too high, so such a compound's gap is typically 0.6 to 1.1 eV too narrow, and can close.", "With spin–orbit coupling a gap in r²SCAN is usually too narrow, so it needn't be nearer the real one than the gap without."], "caution": "Some of these results are doubtful; see the notes after them.", "values": {"static_permittivity": 88.2, "electronic_permittivity": 14.6, "ionic_permittivity": 73.6, "refractive_index": 3.83, "principal_refractive_indices": [3.503, 3.977, 3.977], "birefringence": 0.474, "reflectance_below_the_gap": 0.343, "electronic_polarisability_Å3_per_formula_unit": 17.4, "static_permittivity_tensor": [[116, 0, 0], [0, 116, 0], [0, 0, 33.5]], "electronic_permittivity_tensor": [[15.8, 0, 0], [0, 15.8, 0], [0, 0, 12.3]], "born_charges_e": [{"site": "Ag", "mean": 1.86, "tensor": [[1.69, 0, 0], [0, 1.69, 0], [0, 0, 2.22]]}, {"site": "Bi", "mean": 5.35, "tensor": [[6.47, 0, 0], [0, 6.47, 0], [0, 0, 3.11]]}, {"site": "S", "mean": -3.61, "tensor": [[-4.08, 0, 0], [0, -4.08, 0], [0, 0, -2.66]]}], "infrared_active_frequencies_cm-1": [61, 70, 85, 186], "permittivity_that_each_adds": [4.17, 4.94, 62.4, 2.15], "other_optical_frequencies_cm-1": [197, 253], "highest_polar_longitudinal_frequency_cm-1": 235}, "structure": {"cell": {"a": 4.027, "c": 19.014}, "sites": [["Ag", "3a", 0, 0, 0], ["Bi", "3b", 0, 0, 0.5], ["S", "6c", 0, 0, 0.2524]], "relaxed_in": "r²SCAN", "starting_structure": "a measured one from the Crystallography Open Database"}, "ground_state": {"method": "r²SCAN", "program": "dft", "energy_above_hull_meV_per_atom": 10, "magnetic_order": "none"}, "notes_on_the_results": {"notes": ["Of the 73.6 that the ions add to the mean permittivity, 62.4 comes from the vibration at 85 cm⁻¹ (kinetic energy 83% S). The lowest vibration that adds 0.1 or more is at 61 cm⁻¹ (63% Ag and 37% Bi), and adds 4.17. The polar vibrations' mean frequency, weighted by what each adds and taken over inverse squares, is 83 cm⁻¹.", "The lowest optical vibration's kinetic energy is 63% Ag and 37% Bi, and the highest one's 100% S.", "Spin–orbit coupling more than halves the gap in r²SCAN, so these values, which leave it out, may be far off.", "With so narrow a gap the electronic permittivity can be far off.", "The structure's symmetry forbids piezoelectricity.", "The remaining notes are on the crystal's structure and ground state.", "The crystal's relaxation began in space group P-3m1 with 12 atoms in the primitive cell, and ended within 0.03 Å of the higher symmetry of space group R-3m.", "The crystal lies 10 meV per atom above another structure of this formula, one from our own calculations in space group P3_121."]}, "run_times": {"this_property": ["r²SCAN DFPT Γ-point phonons, permittivity and Born charges with their ground state (4 atoms, 196 k-points, 784-point k-mesh for the density and further k-points of its own for the field's response): 71 s on 4 vCPUs (AMD EPYC).", "r²SCAN DFPT Γ-point phonons with their ground state (4 atoms, 864 k-points): 16 s on 16 vCPUs (AMD EPYC).", "Together these used 9.0 vCPU-minutes."]}}